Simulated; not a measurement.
{"formula": "Ti3Pd4Sn2", "space_group": "P-3m1", "property": "plasma frequency and Fermi velocity", "method": {"name": "r²SCAN", "program": "The DFT code and BoltzTraP2 26.3.1", "known_error": "In our tests on 28 metals, its plasma frequencies missed the measured ones by 13% in the median and were mostly too high, most of all in the magnets Fe and FeSn, at 1.7 and 2.6 times the measured."}, "notes": ["BoltzTraP2 interpolated the bands from 192 irreducible k-points. The sums over the Fermi surface are at 300 K, without spin–orbit coupling. The plasma frequency is Drude's, unscreened. All electrons are taken to have one mean free path λ, which isn't calculated. Correlations that make electrons heavier are left out.", "These are the figures of the magnetic order that is given, and can change much with that order.", "The remaining notes are on the crystal's structure and ground state.", "r²SCAN can give a metal moments that are too large, or that the real one lacks, and can choose the wrong order."], "caution": "The crystal's structure or ground state is in some doubt; see the notes after the results.", "values": {"plasma_frequency_eV": 2.53, "rms_fermi_velocity_1e5_m_per_s": 3.12, "resistivity_times_mean_free_path_1e-16_ohm_m2": 25.2, "lowest_plasma_frequency_eV": 1.83, "highest_plasma_frequency_eV": 2.82, "resistivity_times_mean_free_path_along_best_axis_1e-16_ohm_m2": 20.9, "resistivity_times_mean_free_path_along_worst_axis_1e-16_ohm_m2": 42.9, "spin_polarisation_of_current_percent": 41}, "structure": {"cell": {"a": 4.513, "c": 8.472}, "sites": [["Ti", "1a", 0, 0, 0], ["Ti", "2d", "1/3", "2/3", 0.4329], ["Pd", "2c", 0, 0, 0.3355], ["Pd", "2d", "1/3", "2/3", 0.0923], ["Sn", "2d", "1/3", "2/3", 0.7723]], "relaxed_in": "r²SCAN", "starting_structure": "a calculated one from the Alexandria database"}, "ground_state": {"method": "r²SCAN", "program": "dft", "energy_above_hull_meV_per_atom": 51, "magnetic_order": "ferromagnetic", "kind_of_order_is_decided_in_this_method": false}, "notes_on_the_results": {"notes": ["The plasma frequency is 2.82 eV in the ab plane and 1.83 along c, with a root mean square of 2.53.", "The resistivity times λ is 20.9 × 10⁻¹⁶ Ω m² in the ab plane and 42.9 along c, with a harmonic mean of 25.2.", "The mean plasma frequency is 2.12 eV for the majority spin and 1.38 eV for the minority spin, which add in squares. In these sums the two spins have 0.28 and 0.14 states per eV and atom, with root-mean-square velocities of 3.21 and 2.93 × 10⁵ m/s. With one relaxation time, the current's spin polarisation is 41%, in favour of the majority spin.", "The remaining notes are on the crystal's structure and ground state.", "The magnetic order is undecided, since the lowest states are too close to rank with confidence."]}, "run_times": {"this_property": ["r²SCAN single point with band energies, 3 runs (9 atoms, 864 k-points, spin-polarised): from 21 s (bands at 69 k-points) to 40 s (bands at 320 k-points) on 16 vCPUs (AMD EPYC), summing to 89 s.", "BoltzTraP2, band interpolation and Boltzmann transport, 2 runs (9 atoms): 3 s (13 bands, 69 irreducible k-points) and 4 s (14 bands, 192 irreducible k-points) on 4 vCPUs (AMD EPYC).", "Together these used 24 vCPU-minutes."]}}